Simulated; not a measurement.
{"formula": "NiPdP", "space_group": "P4/nmm", "property": "optical response and colour of a metal", "method": {"name": "r²SCAN", "program": "dft", "known_error": "In our tests on 21 metals, its reflectance near 633 nm missed the measured one by 4 percentage points in the median, but by 19 to 28 in copper, TiN and AuAl₂, and in an earlier test by 38 in VN."}, "notes": ["The spectrum is that of independent particles, without local fields or spin–orbit coupling. The free electrons' damping isn't calculated, but taken as 0.1 eV. The transitions between bands are smeared by 0.1 eV, and their lifetimes, which would smooth peaks and dips, are left out.", "A reflectance is a flat surface's at normal incidence, and the colour is that of its mirror reflection in daylight. They and ε are means over polarisations. The film is free-standing and has that mean ε, and the sunlight is AM1.5G. The sphere is far smaller than the wavelength, and a value for a range is a mean over photon energy. The dip is the lowest clear local minimum from 390 to 750 nm, and its place is only rough.", "The lowest plasmon is taken as the first energy at which ε₁ rises through zero with an ε₂ under 2, or under 5 if that zero is sharp. The strongest peak of energy loss can lie far higher. Over 8 eV ε₁ often grazes zero, so the plasmon can be many eV wide, and another zero could have counted. Its energy hasn't been tested against measurement."], "caution": "The crystal's structure or ground state is in some doubt; see the notes after the results.", "structure": {"origin_choice": 2, "cell": {"a": 3.633, "c": 5.833}, "sites": [["Ni", "2a", 0.75, 0.25, 0], ["Pd", "2c", 0.25, 0.25, 0.3746], ["P", "2c", 0.25, 0.25, 0.7705]], "relaxed_in": "r²SCAN", "starting_structure": "a calculated one from the Alexandria database"}, "values": {"unscreened_plasma_energy_of_free_electrons_eV": 4.45, "polarisation_of_plasmon_and_onset": "none, as they are those of the mean ε", "lowest_plasmon_eV": 19.17, "interband_onset_eV": null, "reflectance_percent": {"450 nm": 40, "550 nm": 42, "633 nm": 39, "650 nm": 39}, "permittivity_at_633_nm": {"ε1": 0.98, "ε2": 9.4}, "dip_in_reflectance": {"wavelength_nm": 650, "reflectance_percent": 39}, "interband_ε2": {"0.5 eV": 105, "0.75 eV": 41, "1 eV": 15, "1.25 eV": 16, "1.5 eV": 12, "2 eV": 9.4, "3 eV": 14, "5 eV": 7.8}, "colour_CIELAB": {"L*": 70, "a*": -1, "b*": 1, "C*": 2}, "sunlight_absorbed_by_an_opaque_piece_percent": 43, "daylight_through_a_10_nm_film_percent": 40, "width_of_hyperbolic_range_eV": 0.0, "absorption_of_a_small_sphere_in_water_um2_per_um3": {"400 to 700 nm": 16, "700 to 1350 nm": 9.8}, "mean_interband_ε2_from_800_to_2500_nm": 31}, "ground_state": {"method": "r²SCAN", "program": "dft", "energy_above_hull_meV_per_atom": 32, "magnetic_order": "none"}, "notes_on_the_results": {"notes": ["The free electrons' plasma energy is 4.45 eV (4.5 across c and 4.4 along c). The mean ε₁ first rises through zero at 1.91 eV, but with an ε₂ of 9.3 that is too damped to count as a plasmon. The lowest zero that is sharp, or has little loss, is the plasmon at 19.17 eV. By axis, the lowest plasmons are: none under 8 eV (a zero at 1.77 eV is too damped) across c and 5.58 eV (a zero at 2.58 eV is too damped) along c.", "Up to 8 eV, the mean ε₂ of the transitions between bands has local peaks of 14 at 3.2 eV and 6.5 at 6.2 eV. It is already over 1 at 0.3 eV, the lowest energy that is looked at, so no onset is given. A clear window, in which it stays under 1 just above the plasmon, is looked for only where the plasmon lies under 5 eV.", "At 633 nm, by axis, ε is 4.4 + 6.8i across c and −5.8 + 14i along c. Depending on the polarisation, it reflects 29% across c and 58% along c, a contrast of 29 points.", "Between 0.5 and 5 eV, a small sphere of it in water absorbs with its most prominent peak at 1.68 eV, where its cross-section for each volume is 21 μm² per μm³ and ε is −2.1 + 6.3i for the polarisation that absorbs most. By 5 eV that cross-section has risen further, to 62. The sphere's plasmon needs ε₁ near −3.5 and a small ε₂.", "From 3.36 eV to 4.28 eV, ε₁ is negative for one polarisation and positive for another, and that is the widest of several such stretches. But to count as hyperbolic it has to be larger in size than ε₂ in both, and no such range is 0.05 eV wide. Within that stretch it comes nearest at 4.08 eV, where ε is −1.2 + 8.9i across c and 3.4 + 11i along c.", "The remaining notes are on the crystal's structure and ground state.", "Learned potentials relaxed some other structures of this formula and put them higher, and DFT didn't calculate them, so one may still be lower."]}, "run_times": {"this_property": ["r²SCAN single point with independent-particle optics (6 atoms, 720 k-points, 180-point k-mesh for the optics, 89 bands, k·p interpolation between the k-points): 39 s on 4 vCPUs (Intel Xeon)."]}}